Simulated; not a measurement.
{"what": "The least recoil energy that knocks Si off a surface, as in sputtering and in the ion step of plasma atomic layer etching", "surface": "α-cristobalite SiO₂(101) with 4.9 Si–H per nm²", "kick": "It's given to the Si atom, along the outward normal.", "series": "Other records change the material, its ending, the modifier, its coverage, the kicked atoms or the angle.", "method": "Born–Oppenheimer molecular dynamics in plane-wave PAW DFT, with r²SCAN in VASP, a cutoff of 400 eV and no dipole correction. It has Γ alone, Gaussian smearing of 0.08 eV, whose free energy it follows, and the PAW files H, O and Si.", "search": "The kicked atoms are given one common velocity, and the rest start still, at 0 K. Velocity Verlet moves them on VASP's forces, with no thermostat and a time step that keeps each move under about 0.1 Å. As bonds stretch, the electrons are solved again from spin-polarised starts, and a lower state is taken. A trial near the threshold then goes back to about where that state became the lower. The energy that it still gains is added to the outward motion of the kicked atoms and their ligands. A trial ends once the leading atom has turned back, or has come clear, with whatever it carries, by 2.5 Å more than the covalent radii's sum and at least 4 Å, or by 0.8 Å less once it's over the whole slab and pulled by under 0.2 eV/Å. One that does neither in 1.6 ps or 700 steps, or that nears the slab's next image, counts as not leaving. One that is clear counts as leaving if it has energy to spare. That is its kinetic energy along the normal, less the binding that remains and the numerical drift of the total energy, of which a hot molecule, or one with atoms that weren't kicked, is charged only its rise's share. The binding comes from the slab and the fragment calculated apart, each neutral and as it stands. Kicks are tried until one that takes it off and one that doesn't lie within 6%. That assumes that a stronger kick never does less, which can fail where the atom runs into others or can take them with it. Where that seemed likely, a weaker kick was tried too.", "limits": "This is one site and one direction, and counts only the first flight. What leaves is taken to be neutral, and the electrons stay in their lowest state that was found. Their total spin is free to change, which a real flight may be too quick for, and would then cost more. There are no vibrations, which would spread the threshold, and no spin–orbit coupling, which would lower it for a heavy open-shell atom. It isn't the ion energy at which sputtering begins, since an ion passes on only part of its energy, and that has to be turned outwards.", "check_against_measurements": "Three thresholds in r²SCAN were checked against electron-beam damage. A threshold's largest part is the energy to free an atom, which was checked by 24 elements' cohesive energies, without zero-point or spin–orbit terms. In r²SCAN those are a mean of 0.36 eV (6%) off, and the differences between elements 0.51 eV (25%), of which 94% have the right sign. The three thresholds meet the marks that were set beforehand, and those differences miss theirs, of 20%. Neither check has a surface of this sort, so it's unchecked.", "slab": "H₁₆O₅₆Si₃₂, over 163 Å². The slab was cut from the bulk crystal, with two sheets of tetrahedra. Its lowest layers are held at the bulk's places, and their cut bonds are capped with H. Its top was annealed with the learned potential PET-MAD-S 1.6, and r²SCAN+rVV10 then chose among several forms. Its lattice is r²SCAN+rVV10's, from our DFT code. Its free atoms were relaxed in r²SCAN in VASP, to a largest force of 0.04 eV/Å.", "threshold_in_r²SCAN": {"eV": 29.6, "between_eV": [28.82, 30.41], "found": "as the middle of those two kicks, to within 2.7%", "the_Si_leaves_just_above_it_as": "SiO"}, "the_kicked_atoms": {"about": "In r²SCAN, before the kick. Bonds are judged by distance, up to 1.25 times the covalent radii's sum, but none is counted between a compound's cations, and only one for an H on a non-metal. Bader's charges scatter by about 0.1 e between like atoms.", "kicked_mass_Da": 28.1, "depth_of_the_Si_under_the_highest_atom_Å": 2.36, "bonds_to_the_rest_Å": {"Si–O": [1.61, 1.61, 1.62, 1.62]}, "in_the_way": "Going straight, a kicked Si would pass 1.25 Å from O 84. They're 1.61 Å apart at rest, and their covalent radii sum to 1.77. That atom is carried off too.", "Bader_charges_e": {"the_kicked_Si": 3.23, "mean_of_the_atoms_that_hold_it": {"O": -1.62}}, "the_slab's_gap_on_these_k_points_eV": 7.44}, "frozen_removal_energy": {"about": "The energy to take the kicked atoms far away with every atom frozen, theirs and the slab's, as single points on the r²SCAN structure. The slab and the free atoms are each neutral, and each the lowest that a few starting spins led to. The other methods start from r²SCAN's electronic states, and only rVV10 has long-range dispersion. Nothing relaxes, so it's more than a desorption energy.", "eV": {"r²SCAN": 21.51, "r²SCAN+rVV10": 21.65, "PBEsol": 21.8, "RPBE": 19.97, "HSE06": 21.45}, "the_methods": "agree that it costs energy", "spread_eV": 1.83, "spread_%_of_r²SCAN's": 8.5, "moments_in_r²SCAN_μB": {"free Si": 2, "the slab that is left": 4.0}}, "trials_in_r²SCAN": [{"kick_eV": 28.82, "outcome": "the Si turned back", "others_that_flew_clear_and_were_taken_out": ["O, with 0.82 eV along the normal"], "after_fs": 118, "steps_calculated": 101, "highest_rise_Å": 4.06, "gained_by_changes_of_spin_state_eV": 0.02, "drift_of_the_total_energy_%_of_the_kick": 0.1}, {"kick_eV": 30.41, "outcome": "SiO leaves", "after_fs": 127, "steps_calculated": 111, "highest_rise_Å": 5.51, "kinetic_energy_along_the_normal_eV": 1.11, "binding_that_remains_eV": 0.22, "spare_eV": 0.84, "gained_by_changes_of_spin_state_eV": 0.02, "drift_of_the_total_energy_%_of_the_kick": 0.3}], "the_slowest_flight_that_left": {"about": "In r²SCAN, after the kick of 30.41 eV. The rise, the kinetic energy and the pull are along the normal, for the centre of mass of the kicked atoms with any ligands that hung on them, less any that have broken away. Their moment is that within the PAW spheres, which hold only part of it.", "columns": ["fs", "rise_Å", "kinetic_energy_eV", "the_cell's_potential_energy_eV", "pull_back_eV_per_Å", "moment_μB"], "rows": [[3.82, 0.54, 25.85, 4.31, 13.36, 0.0], [8.07, 1.07, 20.43, 7.26, 4.55, 0.18], [11.82, 1.5, 18.31, 9.15, 6.81, 0.29], [16.7, 2.01, 14.16, 12.19, 7.55, 0.08], [22.28, 2.53, 10.71, 15.04, 6.67, 0.02], [28.88, 3.05, 7.34, 18.49, 6.2, 0.05], [37.11, 3.56, 4.46, 21.07, 4.8, 0.18], [46.88, 4.03, 2.55, 22.31, 3.51, 0.26], [60.88, 4.5, 0.89, 23.25, 4.01, 0.22], [97.14, 5.02, 0.38, 23.91, 0.32, 0.22], [127.14, 5.51, 0.69, 23.21, -2.92, 0.16]], "hardest_pull_eV_per_Å": 13.36, "at_a_rise_of_Å": 0.54, "as_SiO_comes_clear": {"angle_from_the_normal_deg": 12, "kinetic_energy_of_its_sideways_motion_eV": 0.05, "kinetic_energy_of_its_rotation_and_vibration_eV": 2.6, "kinetic_energy_of_the_slab_eV": 3.53, "largest_move_of_an_atom_of_the_slab_Å": 3.23}}, "least_energy_of_a_particle_that_could_give_the_kick": {"about": "By the kinematics of one elastic head-on collision, from the r²SCAN threshold. They hold only for one direct hit from behind the atom, as by an electron that has crossed a thin foil, and aren't thresholds for a plasma's ions.", "an_ion_eV": {"He": 67.8, "Ne": 30.4, "Ar": 30.5, "Kr": 39.4, "Xe": 51.0}, "an_electron_keV": 294.0}, "tests_of_the_method": {"The frozen removal energy in r²SCAN on a shifted 2×2 mesh": {"eV": 21.5, "difference_eV": 0.0, "difference_%": 0.0}}, "structure": {"about": "In Å, with atoms counted from 0.", "cell": [[12.857, 0.0, 0.0], [-2.052, 12.692, 0.0], [0.0, 0.0, 22.2]], "symbols": ["O", "O", "O", "O", "Si", "Si", "Si", "Si", "O", "O", "O", "O", "Si", "Si", "Si", "Si", "O", "O", "O", "O", "O", "O", "O", "O", "Si", "Si", "Si", "Si", "O", "O", "O", "O", "Si", "Si", "Si", "Si", "O", "O", "O", "O", "O", "O", "O", "O", "O", "O", "O", "O", "O", "O", "O", "O", "Si", "Si", "Si", "Si", "O", "O", "O", "O", "Si", "Si", "Si", "Si", "O", "O", "O", "O", "O", "O", "O", "O", "Si", "Si", "Si", "Si", "O", "O", "O", "O", "Si", "Si", "Si", "Si", "O", "O", "O", "O", "H", "H", "H", "H", "H", "H", "H", "H", "H", "H", "H", "H", "H", "H", "H", "H"], "positions": [[7.535, 10.621, 3.332], [5.86, 1.102, 3.332], [11.262, 7.448, 3.332], [2.133, 4.275, 3.332], [8.264, 12.061, 3.355], [6.589, 2.542, 3.355], [-0.866, 8.888, 3.355], [2.862, 5.715, 3.355], [9.266, 0.518, 3.774], [5.539, 3.691, 3.774], [10.942, 10.037, 3.774], [1.812, 6.864, 3.774], [3.929, 9.813, 3.843], [2.254, 0.294, 3.843], [7.656, 6.64, 3.843], [11.383, 3.467, 3.843], [5.402, 9.162, 3.898], [1.675, 12.335, 3.898], [9.129, 5.989, 3.898], [0.0, 2.816, 3.898], [4.058, 11.358, 4.29], [2.383, 1.84, 4.29], [7.785, 8.186, 4.29], [11.512, 5.013, 4.29], [6.907, 9.536, 4.345], [5.232, 0.017, 4.345], [10.634, 6.363, 4.345], [1.505, 3.19, 4.345], [9.48, 12.096, 4.414], [7.806, 2.577, 4.414], [0.351, 8.923, 4.414], [4.078, 5.75, 4.414], [9.103, 1.719, 4.848], [5.376, 4.893, 4.848], [10.778, 11.238, 4.848], [1.648, 8.065, 4.848], [2.952, 9.02, 4.86], [-0.776, 12.194, 4.861], [6.678, 5.847, 4.861], [10.406, 2.674, 4.861], [6.931, 10.148, 5.844], [5.255, 0.63, 5.843], [10.657, 6.976, 5.844], [1.528, 3.803, 5.843], [8.908, 1.139, 6.342], [5.18, 4.312, 6.342], [10.582, 10.658, 6.342], [1.453, 7.485, 6.341], [5.621, 8.46, 7.35], [1.894, 11.632, 7.349], [9.347, 5.286, 7.349], [0.217, 2.114, 7.349], [6.375, 9.889, 7.336], [4.699, 0.37, 7.336], [10.101, 6.716, 7.336], [0.972, 3.543, 7.336], [5.343, 11.059, 7.749], [3.667, 1.54, 7.748], [9.069, 7.887, 7.749], [-0.061, 4.713, 7.748], [9.502, 1.285, 7.839], [5.774, 4.458, 7.839], [-1.68, 10.804, 7.839], [2.047, 7.63, 7.839], [10.969, 0.618, 7.929], [7.241, 3.791, 7.928], [-0.213, 10.137, 7.928], [3.514, 6.964, 7.928], [2.191, 9.181, 8.273], [-1.535, 12.355, 8.272], [5.919, 6.009, 8.272], [9.647, 2.836, 8.273], [5.023, 7.353, 8.37], [1.296, 10.526, 8.37], [8.75, 4.18, 8.37], [12.478, 1.007, 8.37], [7.573, 9.915, 8.424], [5.897, 0.395, 8.424], [11.299, 6.741, 8.425], [2.169, 3.568, 8.424], [5.163, 12.242, 8.849], [3.488, 2.723, 8.849], [8.891, 9.07, 8.849], [-0.239, 5.896, 8.849], [8.51, 0.52, 8.857], [4.782, 3.693, 8.856], [10.185, 10.04, 8.857], [1.056, 6.865, 8.856], [8.755, 12.333, 2.0], [7.08, 2.814, 2.0], [-0.375, 9.16, 2.0], [3.353, 5.987, 2.0], [3.405, 9.703, 2.474], [1.73, 0.184, 2.474], [7.132, 6.53, 2.474], [10.859, 3.357, 2.474], [5.067, 7.866, 9.745], [1.339, 11.04, 9.745], [8.795, 4.693, 9.745], [12.524, 1.521, 9.745], [4.981, 11.697, 10.197], [3.306, 2.177, 10.196], [8.708, 8.524, 10.197], [-0.421, 5.35, 10.196]], "held_atoms": [0, 1, 2, 3, 4, 5, 6, 7, 8, 9, 10, 11, 12, 13, 14, 15, 16, 17, 18, 19, 20, 21, 22, 23, 24, 25, 26, 27, 28, 29, 30, 31, 88, 89, 90, 91, 92, 93, 94, 95], "kicked_atoms": [60], "direction_of_the_kick": [0, 0, 1], "moves_of_over_0.2_Å_by_the_end_of_the_trial_at_30.41_eV": {"O 42": [-0.12, -0.39, 0.15], "O 43": [-0.31, -0.31, 0.09], "O 44": [-0.22, -0.09, 0.12], "O 45": [0.33, -0.18, -0.05], "O 48": [-0.11, 0.12, 0.24], "O 50": [0.23, -0.29, 0.76], "O 51": [-0.31, 0.2, 0.86], "Si 54": [0.11, -0.33, 0.23], "Si 55": [-0.18, -0.03, 0.18], "O 56": [0.43, 0.03, 0.54], "O 58": [-0.08, -0.55, 0.23], "O 59": [0.03, 0.22, -0.12], "Si 60": [0.21, -0.05, 5.51], "Si 62": [-0.28, 0.13, 0.12], "O 64": [1.21, 1.11, 2.78], "O 65": [0.03, 0.16, 0.56], "O 66": [-0.13, 0.74, 0.15], "O 68": [-0.34, 0.0, -0.02], "O 69": [-1.01, 0.0, 0.36], "O 70": [0.01, 0.03, -0.26], "O 71": [-0.57, 1.07, 2.24], "Si 74": [-0.31, 0.62, 0.91], "Si 75": [0.38, 0.1, 1.0], "O 76": [0.23, -0.42, -0.17], "O 78": [0.12, 0.15, 0.11], "Si 80": [0.26, 0.3, -0.12], "Si 82": [0.13, -0.41, 0.02], "O 84": [-0.28, -0.44, 5.38], "O 86": [0.15, -0.44, -0.13], "H 96": [0.06, -0.3, 0.12], "H 98": [-0.92, 1.21, 0.33], "H 99": [1.75, -0.69, -0.02], "H 100": [1.11, 1.5, -0.37]}}, "run_times": ["r²SCAN relaxation in VASP (104 atoms): 245 s on 32 vCPUs (AMD EPYC).", "single point in VASP (r²SCAN), 5 runs (102 to 104 atoms): 48 to 1,637 s each on 32 vCPUs (AMD EPYC, Intel Xeon).", "single points of a free atom or molecule in VASP, in several spin states (r²SCAN), 2 runs (1 to 2 atoms): 33 to 63 s each on 16 vCPUs (AMD EPYC, Intel Xeon).", "a leg of a r²SCAN trajectory in VASP, 9 runs (104 atoms): 2,322 to 4,746 s each on 32 vCPUs (AMD EPYC, Intel Xeon).", "single points in VASP (r²SCAN, r²SCAN+rVV10, PBEsol, RPBE), 2 runs (103 to 104 atoms): 145 to 700 s each on 32 vCPUs (AMD EPYC, Intel Xeon).", "single points of a free atom or molecule in VASP, in several spin states (r²SCAN, r²SCAN+rVV10, PBEsol, RPBE) (1 atoms): 51 s on 16 vCPUs (AMD EPYC).", "r²SCAN single point in VASP, with Bader's charges by critic2 (104 atoms): 113 s on 32 vCPUs (AMD EPYC).", "single points in VASP (r²SCAN, HSE06), 2 runs (103 to 104 atoms): 367 to 860 s each on 32 vCPUs (AMD EPYC).", "single points of a free atom or molecule in VASP, in several spin states (r²SCAN, HSE06) (1 atoms): 46 s on 16 vCPUs (AMD EPYC)."]}